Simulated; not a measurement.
{"formula": "MnFe3B4", "space_group": "Pmm2", "property": "Bader charges", "method": {"name": "r²SCAN, with Bader's analysis of the density", "program": "our DFT code", "known_error": "In our tests on over 100 crystals, our DFT code's and VASP's mean charges of an element differed by 0.01 e in the median, and by about 0.3 e at most, in perchlorates, where our DFT code's match a calculation with all the electrons."}, "notes": ["Sites are numbered by element in the order of the structure's list, and are given only where an element's atoms differ by 0.05 e or more.", "A Bader charge is not an oxidation state: in a salt it's usually smaller, and in an alloy it also counts how the atoms share the space.", "Our own script averages the atoms' charges, and gives any maximum of the density on a bond between two like atoms of a non-metal or metalloid to those atoms.", "Electrons between the atoms, as in an electride, count as an atom's unless the density has a maximum there.", "The remaining notes are on the crystal's structure and ground state.", "r²SCAN puts the magnetic metals Cr, Fe and Co too low in energy beside many of their compounds, so one that has been made can seem unstable, most of all where that element is among its competing phases.", "r²SCAN can give a metal moments that are too large, or that the real one lacks, and can choose the wrong order."], "structure": {"cell": {"a": 2.926, "b": 2.935, "c": 7.627}, "sites": [["Mn", "1a", 0, 0, 0], ["Fe", "1b", 0, 0.5, 0.4998], ["Fe", "1c", 0.5, 0, 0.2937], ["Fe", "1d", 0.5, 0.5, 0.7914], ["B", "1a", 0, 0, 0.7121], ["B", "1b", 0, 0.5, 0.2133], ["B", "1c", 0.5, 0, 0.5802], ["B", "1d", 0.5, 0.5, 0.0807]], "relaxed_in": "r²SCAN", "starting_structure": "a guess, made by putting other elements into another crystal's structure, and relaxing or resizing it with learned potentials"}, "values": {"mean_charges_e": {"Mn": 0.77, "Fe": 0.53, "B": -0.59}, "charges_of_unlike_sites_e": {"Fe1": 0.55, "Fe2": 0.54, "Fe3": 0.49, "B1": -0.57, "B2": -0.58, "B3": -0.55, "B4": -0.65}, "mean_basin_volumes_Å3": {"Mn": 8.6, "Fe": 9.0, "B": 7.5}}, "ground_state": {"method": "r²SCAN", "program": "our DFT code", "energy_above_hull_meV_per_atom": 2, "magnetic_order": "ferromagnetic"}, "run_times": {"this_property": ["Our DFT code, r²SCAN single point with Bader charges (8 atoms, 1,300 k-points, spin-polarised): 47 s on 16 vCPUs (AMD EPYC)."]}}